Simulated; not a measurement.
{"formula": "Zr3Mn2In3", "space_group": "P-62m", "property": "relaxed structure and formation energy", "method": {"name": "r²SCAN", "program": "dft", "known_error": "On magnetic metals in our tests, it missed measured formation enthalpies by 0.08 eV per atom and volumes by 2% on average. Its competing phases and elements may have used any of our builds. Put on one zero, their energies agreed within 0.13 meV per atom in nine of ten, but about one magnetic run in fifty ended in another state."}, "notes": ["A learned potential took the relaxation's first steps, and DFT finished it. No distortion of lower symmetry was looked for, except any that an order of spins or orbitals brings, so the crystal may be unstable against one.", "The hull is built from a list of measured and predicted phases of these elements, in the same method. Most of those were relaxed by a learned potential and then loosely by DFT, which in a few left the potential's cell as it was.", "In our tests the cohesive energies of 22 transition metals missed by 0.4 eV per atom on average, and a compound carries its elements' errors in proportion.", "The states at the Fermi level are averaged over about 0.1 eV.", "Our list of phases has no other structure of this formula, so none was compared.", "r²SCAN can give a metal moments that are too large, or that the real one lacks, and can choose the wrong order."], "values": {"formation_energy_eV_per_atom": -0.278, "energy_above_hull_meV_per_atom": 48, "cohesive_energy_eV_per_atom": 4.12, "band_gap_eV": 0.0, "states_at_fermi_level_per_eV_per_atom": 0.46, "unenhanced_sommerfeld_coefficient_mJ_per_K2_per_mol_of_atoms": 1.09, "density_g_per_cm3": 7.42, "volume_Å3_per_atom": 20.35, "magnetic_order": "ferromagnetic", "kind_of_order_is_decided_in_this_method": true, "net_moment_μB_per_formula_unit": 4.33, "dimensions_of_bonding": 3, "is_polar": false, "nearest_neighbours_Å": {"Zr–Mn": 2.81, "Mn–In": 2.89}, "neighbours": {"Zr": "4 Mn at 2.81 Å, 6 In (2 at 3.08 and 4 at 3.18 Å) and 2 Zr at 3.43 Å", "Mn": "6 Zr at 2.81 Å and 3 In at 2.89 Å", "In": "2 Mn at 2.89 Å, 4 In (2 at 3.05 and 2 at 3.43 Å) and 6 Zr (2 at 3.08 and 4 at 3.18 Å)"}, "shortest_distances_of_other_pairs_Å": {"Mn–Mn": 3.43}, "lowest_mixture_of_other_formulas": [{"formula": "Zr2In3", "space_group": "P4/m", "share_of_atoms": 0.625, "formation_energy_eV_per_atom": -0.42, "structure_is_from": "Alexandria"}, {"formula": "ZrMn2", "space_group": "P6_3/mmc", "share_of_atoms": 0.375, "formation_energy_eV_per_atom": -0.171, "structure_is_from": "the Materials Project"}], "energy_above_that_mixture_meV_per_atom": 48}, "structure": {"cell": {"a": 7.404, "c": 3.429}, "sites": [["Zr", "3f", 0.417, 0, 0], ["Mn", "2d", "1/3", "2/3", 0.5], ["In", "3g", 0.7621, 0, 0.5]], "relaxed_in": "r²SCAN", "before_relaxation": {"source": "a calculated one from the Alexandria database", "space_group": "P-62m", "cell": {"a": 7.376, "c": 3.408}, "sites": [["Zr", "3f", 0.4212, 0, 0], ["Mn", "2d", "1/3", "2/3", 0.5], ["In", "3g", 0.7633, 0, 0.5]]}}, "notes_on_the_results": {"notes": ["The formation energy is relative to ω-Zr (lower in r²SCAN than its usual form), antiferromagnetic δ-Mn (lower in r²SCAN than its usual form) and tetragonal In."]}, "run_times": {"relaxation_and_ground_state": ["The learned potential PET-OMat, first guess at the structure, which DFT may not use (8 atoms): 8 s on 4 vCPUs (Intel Xeon).", "r²SCAN single point, 2 runs (8 atoms, spin-polarised): 15 s (112 k-points) and 42 s (250 k-points, light settings) on 4 vCPUs (AMD EPYC).", "r²SCAN relaxation, 3 runs (spin-polarised, 6 steps): from 19 s (8 atoms, 275 k-points) to 55 s (16 atoms, 165 k-points) on 16 vCPUs, summing to 1.8 min.", "r²SCAN single point, 7 runs (spin-polarised): from 13 s (8 atoms, 250 k-points, light settings) to 26 s (8 atoms, 686 k-points) on 4 vCPUs (AMD EPYC), summing to 2.3 min.", "r²SCAN single point, 7 runs (spin-polarised): from 17 s (16 atoms, 180 k-points, light settings) to 38 s (16 atoms, 288 k-points) on 16 vCPUs, summing to 2.9 min.", "r²SCAN single point with band energies (8 atoms, 686 k-points, bands at 140 k-points, spin-polarised): 22 s on 16 vCPUs (AMD EPYC).", "Together these used 94 vCPU-minutes."]}}